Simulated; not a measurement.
{"formula": "Ba2AgScO4", "space_group": "P4/mmm", "property": "Seebeck coefficient against doping and temperature", "of": {"carriers": "electrons"}, "method": {"name": "Boltzmann equation at a constant relaxation time, on HSE06's bands with spin–orbit coupling, as our own script fitted them to its levels and r²SCAN's", "program": "The DFT code and BoltzTraP2 26.3.1", "known_error": "In our only tests with gaps over 1 eV in r²SCAN, on three oxides and TiCoSb, whose gaps reach 2.2 eV, it fell short of all 14 measured coefficients, typically by a third. Our checks add no k-points between the lines that a note describes, so a value can occasionally be off by several times what they show, above all where many bands cross near an edge, as in a supercell."}, "notes": ["Each mass is that of one parabolic band with as many electrons and the same conductivity or Seebeck coefficient.", "The values without an axis are for grains of all orientations side by side.", "While one sign of carrier conducts, the coefficient depends on how the relaxation time changes with energy, and not on its length. The second set of values has scattering in proportion to the density of states, which in doped crystals missed measurements by more, nearly always falling short, and sometimes had the wrong sign.", "The highest power factor is sought among the dopings of 10¹⁷ to 10²¹ per cm³ that give the coefficient the carriers' own sign, and leave the Fermi level within 0.5 eV of the gap.", "Doping only moves the Fermi level in the static crystal's bands, which is crude at 10²¹ per cm³. Phonon drag and polarons are left out, and whether the crystal can be so doped or so heated isn't calculated.", "The remaining notes are on the crystal's structure and ground state.", "r²SCAN puts Cu's and Ag's filled d levels too high, so such a compound's gap is typically 0.8 to 1.5 eV too narrow, and can close."], "structure": {"cell": {"a": 4.122, "c": 8.411}, "sites": [["Ag", "1a", 0, 0, 0], ["Ba", "2h", 0.5, 0.5, 0.2794], ["Sc", "1b", 0, 0, 0.5], ["O", "2e", 0, 0.5, 0.5], ["O", "2g", 0, 0, 0.2394]], "relaxed_in": "r²SCAN", "starting_structure": "a calculated one, made by putting other elements into a structure from the Materials Project or the Crystallography Open Database and relaxing it with the learned potential PET-OMat"}, "values": {"net_doping_per_cm3": [1e+18, 1e+19, 1e+20, 1e+21], "seebeck_coefficient_microvolt_per_K": {"300 K": [-613, -415, -224, -66], "600 K": [-694, -496, -299, -114], "900 K": [-735, -536, -339, -146]}, "seebeck_coefficient_with_scattering_by_density_of_states_microvolt_per_K": {"300 K": [-564, -367, -181, -58], "600 K": [-660, -462, -268, -98], "900 K": [-706, -508, -312, -124]}, "seebeck_coefficient_by_axis_microvolt_per_K": {"a": {"300 K": [-617, -419, -228, -67], "600 K": [-697, -499, -302, -113], "900 K": [-734, -536, -338, -142]}, "c": {"300 K": [-582, -384, -190, -50], "600 K": [-666, -468, -273, -118], "900 K": [-742, -543, -349, -189]}}, "conductivity_over_relaxation_time_1e18_per_ohm_m_s": {"300 K": [0.021, 0.21, 2.1, 20], "600 K": [0.02, 0.2, 2.0, 19], "900 K": [0.019, 0.19, 1.9, 18]}, "conductivity_over_relaxation_time_by_axis_1e18_per_ohm_m_s": {"a": {"300 K": [0.028, 0.28, 2.8, 28], "600 K": [0.028, 0.28, 2.8, 27], "900 K": [0.027, 0.27, 2.6, 25]}, "c": {"300 K": [0.0074, 0.073, 0.69, 4.0], "600 K": [0.0055, 0.054, 0.52, 4.1], "900 K": [0.0049, 0.049, 0.48, 4.5]}}, "fermi_level_above_the_conduction_band_bottom_eV": {"300 K": [-0.12, -0.06, 0.01, 0.14], "600 K": [-0.29, -0.17, -0.05, 0.13], "900 K": [-0.48, -0.3, -0.12, 0.11]}, "conductivity_mass_in_electron_masses": {"300 K": [1.4, 1.4, 1.4, 1.4], "600 K": [1.4, 1.4, 1.4, 1.5], "900 K": [1.5, 1.5, 1.5, 1.5]}, "seebeck_mass_in_electron_masses": {"300 K": [2.5, 2.5, 2.5, 2.3], "600 K": [2.4, 2.4, 2.3, 2.1], "900 K": [2.2, 2.2, 2.1, 2.0]}, "highest_power_factor_over_relaxation_time_1e10_W_per_m_K2_s": {"300 K": 13, "600 K": 28, "900 K": 40}, "doping_at_that_power_factor_per_cm3": {"300 K": 3e+20, "600 K": 5e+20, "900 K": 8e+20}, "seebeck_coefficient_at_that_power_factor_microvolt_per_K": {"300 K": -139, "600 K": -161, "900 K": -168}, "gap_of_these_bands_eV": 3.12}, "ground_state": {"method": "r²SCAN", "program": "dft", "energy_above_hull_meV_per_atom": 0, "magnetic_order": "none"}, "notes_on_the_results": {"notes": ["The bands are r²SCAN's, corrected by a fit to HSE06's own levels at 54 k-points. Near the edges the fit misses a point that is left out of it by about 9 meV, on average.", "The bands have a gap of 3.12 eV, against a gap of 2.28 eV in r²SCAN with spin–orbit coupling.", "Within 0.3 eV of their bottom, the conduction bands have minima at X (2 valleys). Valleys with a barrier of under 15 meV between them count as one. Where two bands cross, the interpolation can make the crossing look like a valley.", "The sums count the calculated bands' states within 1.2 eV of the band edges, with BoltzTraP2's limit on the Fermi function's argument (fd._FD_XMAX) set to 60. For the second set, our script finds the mean squared velocity at each energy in bins of 0.005 meV, on up to eight randomly shifted k-meshes.", "BoltzTraP2 interpolated the bands from 370 k-points that symmetry leaves distinct, and misses further points near the edges by about 1 meV. The crystal's lattice planes lie up to 8.4 Å apart, so each k-point near a band edge was put on a line of 12 across the zone, at right angles to those planes. As a check, the sums were repeated with lines of half as many, and with a Fourier series that is smoother from one line to the next, each time with other random shifts. That changes the given tables of Seebeck coefficients and conductivities by 1% or less, with a coefficient's size taken as at least 86 μV/K and at most 500."]}, "run_times": {"this_property": ["r²SCAN+SOC single point with band energies, 2 runs (8 atoms, 64 k-points): 11 s (bands at 40 k-points) and 19 s (bands at 128 k-points) on 16 vCPUs (AMD EPYC).", "r²SCAN+SOC single point with band energies, 3 runs (8 atoms, 64 k-points): from 13 s (bands at 4 k-points) to 20 s (bands at 12 k-points) on 4 vCPUs (Intel Xeon), summing to 47 s.", "Gaussian-process model of a hybrid's correction to the bands, 4 runs: 1 to 2 s each on 4 vCPUs (Intel Xeon), summing to 5 s.", "HSE06+SOC single point with band energies, 3 runs (8 atoms, 75 k-points, light settings): from 54 s (bands at 12 k-points) to 72 s (bands at 18 k-points) on 16 vCPUs (AMD EPYC), summing to 3.2 min.", "r²SCAN+SOC single point with band energies, 2 runs (8 atoms, 64 k-points, bands at 121 k-points): 33 s each on 16 vCPUs (Intel Xeon).", "BoltzTraP2, band interpolation and Boltzmann transport, 3 runs (8 atoms, 7 bands): from 12 s to 17 s (both of those: 370 irreducible k-points) on 4 vCPUs (Intel Xeon), summing to 42 s.", "BoltzTraP2, band interpolation and search for valleys (8 atoms, 7 bands, 134 irreducible k-points): 3 s on 4 vCPUs (Intel Xeon).", "Together these used 84 vCPU-minutes."]}}